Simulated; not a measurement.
{"formula": "CuSe3O9", "space_group": "Cc", "property": "Bader charges", "method": {"name": "r²SCAN+U (U = 3 eV on Cu), with Bader's analysis of the density", "program": "our DFT code", "known_error": "In our tests on over 100 crystals, our DFT code's and VASP's mean charges of an element differed by 0.01 e in the median, and by about 0.3 e at most, in perchlorates, where our DFT code's match a calculation with all the electrons."}, "notes": ["Sites are numbered by element in the order of the structure's list, and are given only where an element's atoms differ by 0.05 e or more.", "A Bader charge is not an oxidation state: in a salt it's usually smaller, and in an alloy it also counts how the atoms share the space.", "Our own script averages the atoms' charges, and gives any maximum of the density on a bond between two like atoms of a non-metal or metalloid to those atoms.", "The remaining notes are on the crystal's structure and ground state.", "In our tests on ten oxides and oxychlorides of divalent Cu, the gap in r²SCAN with a U missed measured ones by 0.4 eV on average, and was from 1.0 too narrow to 0.4 too wide.", "r²SCAN+U can choose the wrong magnetic order, or give one to a crystal that really has none."], "caution": "The crystal's structure or ground state is in some doubt; see the notes after the results.", "values": {"mean_charges_e": {"Cu": 1.36, "Se": 2.63, "O": -1.03}, "charges_of_unlike_sites_e": {"Se1": 2.07, "Se2": 2.94, "Se3": 2.88, "O1": -1.04, "O2": -1.03, "O3": -0.99, "O4": -1.07, "O5": -1.02, "O6": -1.01, "O7": -1.06, "O8": -0.99, "O9": -1.04}, "mean_basin_volumes_Å3": {"Cu": 11.0, "Se": 11.0, "O": 16.6}}, "structure": {"cell": {"a": 12.589, "b": 7.963, "c": 9.8, "beta": 124.78}, "sites": [["Cu", "4a", 0, 0.1664, 0], ["Se", "4a", 0.1396, 0.1432, 0.8145], ["Se", "4a", 0.2068, 0.4856, 0.2034], ["Se", "4a", 0.3477, 0.209, 0.6488], ["O", "4a", 0.0064, 0.1293, 0.8112], ["O", "4a", 0.1011, 0.0592, 0.6422], ["O", "4a", 0.0952, 0.4153, 0.7078], ["O", "4a", 0.1568, 0.3122, 0.0953], ["O", "4a", 0.264, 0.1052, 0.4768], ["O", "4a", 0.2421, 0.3965, 0.5834], ["O", "4a", 0.3374, 0.4664, 0.3901], ["O", "4a", 0.3723, 0.1444, 0.8189], ["O", "4a", 0.4823, 0.2783, 0.6781]], "relaxed_in": "r²SCAN+U (U = 3 eV on Cu)", "starting_structure": "a calculated one from the Alexandria database"}, "ground_state": {"method": "r²SCAN+U", "program": "our DFT code", "energy_above_hull_meV_per_atom": 65, "magnetic_order": "ferromagnetic", "kind_of_order_is_decided_in_this_method": false}, "notes_on_the_results": {"notes": ["The basins leave out 4% of the cell, where the density is under 0.001 electrons per bohr³.", "The remaining notes are on the crystal's structure and ground state.", "The magnetic order is undecided, since the lowest states are too close to rank with confidence.", "The gap depends on the order: in r²SCAN+U and on the same k-points, another state, with opposed spins and no net moment, has a gap that is 0.07 eV wider."]}, "run_times": {"this_property": ["Our DFT code, r²SCAN+U single point with Bader charges (26 atoms, 108 k-points, spin-polarised): 2.0 min on 16 vCPUs (AMD EPYC)."]}}